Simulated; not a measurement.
{"formula": "RuP4", "space_group": "P-1", "property": "self-trapping of a carrier as a small polaron", "of": {"carrier": "electron"}, "method": {"name": "r²SCAN supercell at one k-point, searched from several distortions in PBEsol, with the carrier's self-interaction avoided by taking its energy from an orbital of the distorted, neutral cell and its forces from a run with a twentieth of it", "program": "VASP 6.6.1, with our DFT code for the permittivities", "known_error": "In 34 cases in oxides and halides, of which only three were free holes, it agreed with measurement on whether a carrier traps itself."}, "notes": ["A starting distortion around a single atom was calculated for Ru, and for no other element.", "Only a few of the crystal's bonds and sites were distorted, so a trap elsewhere isn't ruled out.", "The remaining notes are on the crystal's structure and ground state.", "The gap in r²SCAN is typically 20 to 30% too narrow, by our tests."], "structure": {"cell": {"a": 4.732, "b": 7.17, "c": 7.548, "alpha": 111.1, "beta": 90.37, "gamma": 100.52}, "sites": [["Ru", "1a", 0, 0, 0], ["Ru", "2i", 0.0587, 0.6265, 0.3291], ["P", "2i", 0.1787, 0.1616, 0.7849], ["P", "2i", 0.2059, 0.7042, 0.8759], ["P", "2i", 0.273, 0.4272, 0.4508], ["P", "2i", 0.3409, 0.914, 0.5625], ["P", "2i", 0.3912, 0.1691, 0.2316], ["P", "2i", 0.4016, 0.6317, 0.0993]], "relaxed_in": "r²SCAN", "starting_structure": "a measured one from the Crystallography Open Database"}, "values": {"trapping_energy_eV": 0.0}, "ground_state": {"method": "r²SCAN", "program": "our DFT code", "energy_above_hull_meV_per_atom": 0, "magnetic_order": "none"}, "notes_on_the_results": {"notes": ["The supercell has 75 atoms, and its images lie 10.2 Å apart. In that cell, at one mean-value k-point, away from Γ, VASP relaxed three starting distortions with PBEsol, in which none bound the electron, and then the likeliest of them with r²SCAN. In r²SCAN, at that k-point, the undistorted cell's lowest empty orbital is 59% on Ru and 41% on P, counting only what lies within spheres about the atoms, which would miss much of it if it is s-like.", "No self-trapped electron was found. From the likeliest starting structure it spread too far to count as localised in both functionals, even when the forces that it exerts on the atoms were artificially increased. So the trapping energy is given as 0. A large polaron, wider than the cell, isn't ruled out."]}, "run_times": {"this_property": ["Our DFT code, r²SCAN single point (15 atoms, 45 k-points): 9 s on 4 vCPUs (AMD EPYC).", "Our DFT code, r²SCAN DFPT Γ-point phonons, permittivity and Born charges with their ground state (15 atoms, 72 k-points, 240-point k-mesh for the density and further k-points of its own for the field's response): 2.2 min on 16 vCPUs (AMD EPYC)."]}}